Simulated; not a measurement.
{"formula": "Y4MgRu2Zn", "space_group": "R-3m", "property": "Bader charges", "method": {"name": "r²SCAN, with Bader's analysis of the density", "program": "our DFT code", "known_error": "In our tests on over 100 crystals, our DFT code's and VASP's mean charges of an element differed by 0.01 e in the median, and by about 0.3 e at most, in perchlorates, where our DFT code's match a calculation with all the electrons."}, "notes": ["Sites are numbered by element in the order of the structure's list, and are given only where an element's atoms differ by 0.05 e or more.", "A Bader charge is not an oxidation state: in a salt it's usually smaller, and in an alloy it also counts how the atoms share the space.", "Our own script averages the atoms' charges, and gives any maximum of the density on a bond between two like atoms of a non-metal or metalloid to those atoms.", "Electrons between the atoms, as in an electride, count as an atom's unless the density has a maximum there."], "values": {"mean_charges_e": {"Y": 1.42, "Mg": 1.06, "Ru": -2.82, "Zn": -1.09}, "charges_of_unlike_sites_e": {"Y1": 1.46, "Y2": 1.37}, "mean_basin_volumes_Å3": {"Y": 16.6, "Mg": 9.8, "Ru": 36.7, "Zn": 23.1}}, "structure": {"cell": {"a": 4.957, "c": 24.353}, "sites": [["Y", "6c", 0, 0, 0.1275], ["Y", "6c", 0, 0, 0.3778], ["Mg", "3a", 0, 0, 0], ["Ru", "6c", 0, 0, 0.2517], ["Zn", "3b", 0, 0, 0.5]], "relaxed_in": "r²SCAN", "starting_structure": "a calculated one from the Alexandria database"}, "ground_state": {"method": "r²SCAN", "program": "our DFT code", "energy_above_hull_meV_per_atom": 61, "magnetic_order": "none"}, "run_times": {"this_property": ["Our DFT code, r²SCAN single point with Bader charges (8 atoms, 500 k-points): 22 s on 4 vCPUs (AMD EPYC)."]}}